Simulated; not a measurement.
{"series": "Core levels after adsorption of the compounds MCl3 on α-quartz SiO₂(0001) with 9.7 geminal silanols per nm²", "what_changes": "the central atom M", "about": "These values are gathered from the members' own records, and the series may have further members that aren't given here. A pair of members is compared in the methods that have both. The methods disagree on it if two put it in opposite orders, each by more than any stated margin, and it's otherwise too close to tell if one is within that margin. Signs are counted likewise. A percentage is null where the mean size is within the margin. Agreement between methods doesn't show that they're right.", "quantities": [{"quantity": "shift of the named atom's line from the free molecule's, in eV", "methods_and_checks": ["Plane-wave PAW DFT in VASP 6.6.1, as the difference of total energies with and without a core hole, corrected on a surface for the hole's periodic images. Each functional takes the same structure, which r²SCAN+rVV10 in our DFT code relaxed, mostly from a learned potential's proposal. Each element's binding energies are tied to one measured line, so the functionals' agreement on their size shows little, and it's their changes between members that test them. The runs have a frozen core, and on our test molecules r²SCAN's 2p shifts of Al, Si, P and S were on average 6 to 7% larger than all-electron PySCF's, by up to 0.6 eV, and some metals' were off by as large a share or more. A small shift whose initial- and final-state parts nearly cancel can be off by a larger one. A member with unlike atoms of an element gives the sort that its note names. Unless the quantity names an element, that atom can be of another element from one member to the next, as the one that binds comes first. Outside metals each face has its own zero, its vacuum level, so a change of binding energy between faces includes that of their potentials, and spectra wouldn't show it as it stands. Members can differ in their site and coverage, and their own records have the known errors."], "members": [{"member": "BCl3", "note": "1s of B in BCl3, bonded to 3 Cl, and to O of the surface; counted from free BCl3's B bonded to 3 Cl; its sort is unchecked against measurements", "r²SCAN": -1.17, "HSE06": -1.24, "PBEsol": -1.18}, {"member": "AlCl3", "note": "2p3/2 of Al in AlCl3, bonded to 3 Cl, and to O of the surface; counted from free AlCl3's Al bonded to 3 Cl; its sort is unchecked against measurements", "r²SCAN": -1.79, "HSE06": -1.83, "PBEsol": -1.84}, {"member": "InCl3", "note": "3d5/2 of In in InCl3, bonded to 3 Cl, and to O of the surface; counted from free InCl3's In bonded to 3 Cl; its sort is unchecked against measurements", "r²SCAN": -1.62, "HSE06": -1.63, "PBEsol": -1.65}], "agreement": {"margin": 0.1, "all methods": {"on_each_member's_sign": {"agree": 3, "disagree": 0}, "on_each_pair's_order": {"agree": 3, "disagree": 0}}, "HSE06 against r²SCAN": {"on_each_member's_sign": {"agree": 3, "disagree": 0}, "on_each_pair's_order": {"agree": 3, "disagree": 0}, "mean_difference": -0.04, "mean_absolute_difference_as_percent_of_the_mean_size": 2.6, "mean_absolute_difference_in_changes_between_members_as_percent_of_their_mean_size": 9.7}, "PBEsol against r²SCAN": {"on_each_member's_sign": {"agree": 3, "disagree": 0}, "on_each_pair's_order": {"agree": 3, "disagree": 0}, "mean_difference": -0.03, "mean_absolute_difference_as_percent_of_the_mean_size": 2.0, "mean_absolute_difference_in_changes_between_members_as_percent_of_their_mean_size": 6.5}}}, {"quantity": "Cl 2p3/2 binding energy from the clean face's vacuum level, in eV", "methods_and_checks": ["Plane-wave PAW DFT in VASP 6.6.1, as the difference of total energies with and without a core hole, corrected on a surface for the hole's periodic images. Each functional takes the same structure, which r²SCAN+rVV10 in our DFT code relaxed, mostly from a learned potential's proposal. Each element's binding energies are tied to one measured line, so the functionals' agreement on their size shows little, and it's their changes between members that test them. The runs have a frozen core, and on our test molecules r²SCAN's 2p shifts of Al, Si, P and S were on average 6 to 7% larger than all-electron PySCF's, by up to 0.6 eV, and some metals' were off by as large a share or more. A small shift whose initial- and final-state parts nearly cancel can be off by a larger one. A member with unlike atoms of an element gives the sort that its note names. Unless the quantity names an element, that atom can be of another element from one member to the next, as the one that binds comes first. Outside metals each face has its own zero, its vacuum level, so a change of binding energy between faces includes that of their potentials, and spectra wouldn't show it as it stands. Members can differ in their site and coverage, and their own records have the known errors."], "members": [{"member": "BCl3", "note": "2p3/2 of Cl in BCl3, bonded to B; its sort is unchecked against measurements", "r²SCAN": 204.87, "HSE06": 204.86, "PBEsol": 204.85}, {"member": "AlCl3", "note": "2p3/2 of Cl in AlCl3, bonded to Al; its sort is unchecked against measurements", "r²SCAN": 204.76, "HSE06": 204.74, "PBEsol": 204.74}, {"member": "GaCl3", "note": "2p3/2 of Cl in GaCl3, bonded to Ga; its sort is unchecked against measurements", "r²SCAN": 204.73, "HSE06": 204.72, "PBEsol": 204.72}, {"member": "InCl3", "note": "2p3/2 of Cl in InCl3, bonded to In; its sort is unchecked against measurements", "r²SCAN": 204.54, "HSE06": 204.53, "PBEsol": 204.54}], "agreement": {"margin": 0.1, "all methods": {"on_each_member's_sign": {"agree": 4, "disagree": 0}, "on_each_pair's_order": {"agree": 5, "disagree": 0, "too_close_to_tell": 1}}, "HSE06 against r²SCAN": {"on_each_member's_sign": {"agree": 4, "disagree": 0}, "on_each_pair's_order": {"agree": 5, "disagree": 0, "too_close_to_tell": 1}, "mean_difference": -0.0125, "mean_absolute_difference_as_percent_of_the_mean_size": 0.0, "mean_absolute_difference_in_changes_between_members_as_percent_of_their_mean_size": 2.9}, "PBEsol against r²SCAN": {"on_each_member's_sign": {"agree": 4, "disagree": 0}, "on_each_pair's_order": {"agree": 5, "disagree": 0, "too_close_to_tell": 1}, "mean_difference": -0.0125, "mean_absolute_difference_as_percent_of_the_mean_size": 0.0, "mean_absolute_difference_in_changes_between_members_as_percent_of_their_mean_size": 6.9}}}, {"quantity": "shift from the substrate's own line, of a surface atom that the species has changed, in eV", "methods_and_checks": ["Plane-wave PAW DFT in VASP 6.6.1, as the difference of total energies with and without a core hole, corrected on a surface for the hole's periodic images. Each functional takes the same structure, which r²SCAN+rVV10 in our DFT code relaxed, mostly from a learned potential's proposal. Each element's binding energies are tied to one measured line, so the functionals' agreement on their size shows little, and it's their changes between members that test them. The runs have a frozen core, and on our test molecules r²SCAN's 2p shifts of Al, Si, P and S were on average 6 to 7% larger than all-electron PySCF's, by up to 0.6 eV, and some metals' were off by as large a share or more. A small shift whose initial- and final-state parts nearly cancel can be off by a larger one. A member with unlike atoms of an element gives the sort that its note names. Unless the quantity names an element, that atom can be of another element from one member to the next, as the one that binds comes first. Outside metals each face has its own zero, its vacuum level, so a change of binding energy between faces includes that of their potentials, and spectra wouldn't show it as it stands. Members can differ in their site and coverage, and their own records have the known errors."], "members": [{"member": "BCl3", "note": "1s of surface O bonded to H and Si, and to B of the species; its sort is unchecked against measurements", "r²SCAN": 1.76, "HSE06": 1.79, "PBEsol": 1.69}, {"member": "AlCl3", "note": "1s of surface O bonded to H and Si, and to Al of the species; its sort is unchecked against measurements", "r²SCAN": 1.52, "HSE06": 1.54, "PBEsol": 1.42}, {"member": "GaCl3", "note": "1s of surface O bonded to H and Si, and to Ga of the species; its sort is unchecked against measurements", "r²SCAN": 0.98, "HSE06": 0.99, "PBEsol": 0.9}, {"member": "InCl3", "note": "1s of surface O bonded to H and Si, and to In of the species; its sort is unchecked against measurements", "r²SCAN": 0.79, "HSE06": 0.81, "PBEsol": 0.71}], "agreement": {"margin": 0.1, "all methods": {"on_each_member's_sign": {"agree": 4, "disagree": 0}, "on_each_pair's_order": {"agree": 6, "disagree": 0}}, "HSE06 against r²SCAN": {"on_each_member's_sign": {"agree": 4, "disagree": 0}, "on_each_pair's_order": {"agree": 6, "disagree": 0}, "mean_difference": 0.02, "mean_absolute_difference_as_percent_of_the_mean_size": 1.6, "mean_absolute_difference_in_changes_between_members_as_percent_of_their_mean_size": 1.7}, "PBEsol against r²SCAN": {"on_each_member's_sign": {"agree": 4, "disagree": 0}, "on_each_pair's_order": {"agree": 6, "disagree": 0}, "mean_difference": -0.0825, "mean_absolute_difference_as_percent_of_the_mean_size": 6.5, "mean_absolute_difference_in_changes_between_members_as_percent_of_their_mean_size": 2.6}}}]}